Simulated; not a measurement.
{"formula": "Sr4PbSe5", "space_group": "I4/m", "property": "band gap", "method": {"name": "HSE06, without phonons or spin–orbit coupling, but for the values that name the coupling", "program": "dft", "known_error": "In our tests on 56 compounds of Tl, Pb or Bi, HSE06 without spin–orbit coupling missed the measured gap by 0.5 eV on average, and was usually too wide."}, "notes": ["The change that spin–orbit coupling makes to the gap is from HSE06 made self-consistent with it.", "In our tests on 16 gaps under 4 eV, HSE06 with the coupling was 0.2 eV narrower than measured on average, and it can be 1 eV narrower in an ionic crystal.", "Coordinates of k are in the reciprocal axes of the conventional cell."], "values": {"band_gap_eV": 2.74, "gap_type": "indirect, but nearly direct", "valence_top_at": "zone-boundary point k = (0.5, 0.5, 0.5)", "conduction_bottom_at": "zone-boundary point k = (0.5, 0, 0.5)", "least_direct_gap_eV": 2.76, "least_direct_gap_at": "zone-boundary point k = (0.5, 0, 0.5)", "band_gap_with_spin_orbit_eV": 2.27, "gap_type_with_spin_orbit": "direct, or nearly so", "least_direct_gap_with_spin_orbit_eV": 2.27}, "structure": {"cell": {"a": 9.848, "c": 6.219}, "sites": [["Sr", "8h", 0.2008, 0.3988, 0], ["Pb", "2a", 0, 0, 0], ["Se", "2b", 0, 0, 0.5], ["Se", "8h", 0.0999, 0.6997, 0]], "relaxed_in": "r²SCAN+rVV10", "starting_structure": "a calculated one from the Alexandria database"}, "ground_state": {"method": "r²SCAN+rVV10", "program": "dft", "energy_above_hull_meV_per_atom": 4, "band_gap_eV": 2.48, "band_gap_with_spin_orbit_eV": 2.02, "magnetic_order": "none"}, "run_times": {"this_property": ["HSE06 single point with band energies, 2 runs (10 atoms): 16 s (45 k-points, bands at 6 k-points) and 43 s (3×3×3 k-mesh, bands at 2 k-points) on 16 vCPUs.", "HSE06+SOC single point with band energies (10 atoms, 3×3×3 k-mesh, bands at 2 k-points): 57 s on 32 vCPUs (AMD EPYC).", "Together these used 46 vCPU-minutes."]}}